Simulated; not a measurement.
{"property": "capture of carriers at a defect's level", "host": "β-Si₃N₄", "formula": "Si3N4", "space_group": "P6_3/m", "defect": "Hf on a site of Si next to a vacancy of N", "symbol": "Hf_Si–v_N", "level": "(+2/+1)", "lies_on": "site 1 of N's 2 kinds (3 Si at a mean 1.73 Å in the crystal)", "series": ["Capture at the levels of Hf_Si–v_N in β-Si₃N₄", "Capture at the (+2/+1) level of Hf_Si in β-Si₃N₄, alone and with a neighbouring defect", "Capture at the (+2/+1) level of v_N in β-Si₃N₄, alone and with a neighbouring defect"], "method": "Every value is calculated by DFT, and not measured, in our plane-wave PAW DFT code. Each is under its method's name: the screened hybrid HSE06; DD-r²SCAN, which is r²SCAN with a share of 1/ε∞ = 0.248 of unscreened exact exchange; the middle-range hybrid HISS; or plain r²SCAN, whose gap is too narrow. The cell has 168 sites, on r²SCAN's lattice, with one mean-value k-point and smooth cutoffs centred on 480 eV (HSE06 and HISS) and 510 eV (DD-r²SCAN and r²SCAN). Each charge's start came from a search of many sites, shapes and spins in r²SCAN and HSE06, on an earlier build. HSE06 relaxed those starts. To find two states that a downhill path joins, one charge's structure is then given the other charge and relaxed. Each method relaxed both states at those spins, and followed each along the line through the minima, with closed shells kept unpolarised. Lower electronic states were searched for at both minima's structures, and not at the other points. The points take a looser SCF tolerance than the default, which moved a test's energy by under 0.2 meV. Where the carrier leaves its orbital on the defect, the difference of the two curves is extended as a straight line. Levels have Kumagai and Oba's correction (Phys. Rev. B 89, 195205), and count from that method's own band edges. The ions beyond the cell are added, as a second vibration that a point charge displaces, to the relaxation energies, Huang–Rhys factors, light, barriers and cross-sections. Cross-sections follow Alkauskas, Yan and Van de Walle (Phys. Rev. B 90, 075202), on each method's anharmonic curves. All take HSE06's electron–phonon coupling with the bands within 26 meV of the edge, uncorrected for the cell's charge, and a point charge's Sommerfeld factor at HSE06's harmonic mean mass. That analysis is by our own code. There is no spin–orbit coupling, dispersion term, vibrational entropy or narrowing of the gap by vibrations.", "lab_check": {"result": "This kind missed most of the marks that were set before it was compared with measurements. Only its levels passed. The figures are HSE06's, mostly for Si, Ge and GaN, and no gate oxide or silicon nitride was checked.", "levels": "Passed in HSE06 and DD-r²SCAN, and missed in the other two. 55 of 57 were found, and missed by 0.13 eV on average (10% of the gap), and by up to 0.67. DD-r²SCAN's missed by 0.13, HISS's by 0.18 and r²SCAN's by 0.28. Differences within a host missed by 0.14 eV, which is 90% of their mean size, though those over 0.2 eV had the right sign in 93% of pairs. The only three in oxides (Ga₂O₃ and ZnO) were all about 0.4 eV too shallow (34 to 71% of their depth). HSE06's gaps of GaN and AlN are 8% too narrow, and the other hybrids' 5 to 16% too wide. Oxides' gaps may be further off.", "relaxation_energies": "Missed. 20 were too large by 0.17 eV on average (53% of the measured mean), as an offset and not a factor, and the other hybrids' were larger still. In GaN about 0.07 eV of that comes from how the measured ones are defined. Changes within a host were good to 28%, and those over 0.1 eV had the right sign in 96% of pairs. Ten phonon energies were 37% too low, largely as they leave out the ions beyond the cell.", "light": "Missed. All 16 energies were too low, by 0.45 eV on average (17%; DD-r²SCAN's missed by 12% and HISS's by 11%) and by up to 1.3 in ZnO, though changes over 0.2 eV within a host all had the right sign. Ten widths in GaN were within 11% on average, but their order was unreliable.", "cross_sections": "Missed badly. 30 of 44 got a value. The 16 that release under three times their relaxation energy were off by a median factor of 10, and by up to 10⁵. The other 14 were off by a median factor of about 6,000, and by up to 10¹⁰ or more, nearly all too low, as were all 7 at attractive centres.", "barriers": "Missed. The cross-sections' own had a value for only 11, which missed by 0.02 eV on average, or as much as their size. Of the 16 classical barriers on the curves, 8 were under 0.1 eV, and the rest were 0.12 to 2.3 eV. So a high barrier or a small cross-section here doesn't show that the real capture is slow."}, "known_error": "A random sample, of 69 levels of 25 defects, was repeated in HSE06 in a cell about twice as large, at one k-point. In gaps over 2 eV the levels moved by 0.3% of the gap on average, the relaxation energies by 1.5% of their mean and the barriers by 5% of theirs. In narrower gaps those were 1.3%, 7% and 27%, the last mostly in a few cases. Cross-sections typically moved under twofold, but at worst by over 10⁵ (in Ge). By the later, fuller set of those repeats, about one in nine distances between the minima, and one in seven Huang–Rhys factors, moved by 10% or more. Searching 26 crossings in all coordinates changed their barriers by about 20% of their mean, and lowered 5 by over 0.1 eV. In a small cell, VASP's HSE06 repeated 172 sums of the two relaxation energies to 0.3% of their mean in the wider gaps, and to 0.5% in the narrower. In one more it ended in another electronic state, and was 55% higher. A barrier that rests on an extended curve is rough. Searching 61 defects again, with three times the random moves, found a lower state at 7 of their 183 stable charges (4%).", "definitions": "Q is the mass-weighted distance along the straight line from the higher charge's minimum (x = 0) to the lower's (x = 1). A charge's relaxation energy is its energy at the other's structure above its own minimum. Its phonon energy is from the cell's curvature along Q about that minimum, and its Huang–Rhys factor counts the phonons in its relaxation. A barrier on the curves is the least classical energy at which the two states meet, with the carrier at its band's edge. Tunnelling or a crossing off the line can make a real activation energy far lower, and a repulsive centre's field adds to it. Marcus's is (released − λ)²/4λ, for the mean relaxation energy λ, where the two are within twofold. A capture is inverted if it releases more than the final charge's relaxation energy. Light's energies are vertical ones, between the level and that band's edge. They're given where they lie in the gap and both charges keep the carrier on the defect, and don't show that it glows. A width is at half height, for a Gaussian. It takes one vibration along the line for all those in the cell, and so is narrower than they would give wherever soft and stiff ones both take part. A cross-section is for direct capture by many phonons alone, into one final structure, and is the coefficient over √(3kT/m), with the density-of-states mass. It leaves out capture through excited or hydrogen-like states, other vibrations, Auger capture and light, so a real one can be far larger. The carrier is taken to be in its band, though many oxides trap holes by themselves. A host's atom between the sites, with an empty site beside it, has sometimes just swung aside by about 1 Å, with its bonds whole. A small v is a vacancy.", "notes_with_values_in_HSE06_unless_they_name_another_method": ["Some of these results are doubtful; see the notes after them."], "band_gap_eV": {"HSE06": 5.77, "DD-r²SCAN": 6.95, "HISS": 6.62, "r²SCAN": 4.99}, "level_above_valence_band_eV": {"HSE06": 0.13, "DD-r²SCAN": 0.76, "HISS": 0.68, "r²SCAN": -0.44}, "distance_between_the_minima_u½Å": {"HSE06": 4.9, "DD-r²SCAN": 4.61, "HISS": 4.61, "r²SCAN": 4.64}, "longest_move_of_an_atom_Å": {"HSE06": 0.77, "DD-r²SCAN": 0.73, "HISS": 0.72, "r²SCAN": 0.73}, "part_of_each_relaxation_energy_from_ions_beyond_the_cell_eV": 0.21, "states": [{"charge": 2, "net_spin_μB": 1, "structure_in_HSE06": "One Hf lies 0.41 Å from a 4-fold site of Si, with 4 N at 1.99 to 2.82 Å. A 3-fold site of N is empty, 1.33 Å from the Hf.", "relaxation_is_a_rough_one_from_an_extended_curve_in": "HSE06, DD-r²SCAN and r²SCAN", "relaxation_energy_eV": {"HSE06": 1.17, "DD-r²SCAN": 1.37, "HISS": 1.46, "r²SCAN": 1.08}, "phonon_energy_meV": {"HSE06": 22, "DD-r²SCAN": 24, "HISS": 25, "r²SCAN": 21}, "Huang_Rhys_factor": {"HSE06": 44.0, "DD-r²SCAN": 51.0, "HISS": 52.0, "r²SCAN": 43.0}}, {"charge": 1, "net_spin_μB": 0, "structure_in_HSE06": "One Hf lies 0.30 Å from a 4-fold site of Si, with 4 N at 1.98 to 2.67 Å. A 3-fold site of N is empty, 1.47 Å from the Hf.", "relaxation_energy_eV": {"HSE06": 1.73, "DD-r²SCAN": 1.72, "HISS": 1.72, "r²SCAN": 1.69}, "phonon_energy_meV": {"HSE06": 34, "DD-r²SCAN": 35, "HISS": 35, "r²SCAN": 34}, "Huang_Rhys_factor": {"HSE06": 46.0, "DD-r²SCAN": 45.0, "HISS": 45.0, "r²SCAN": 45.0}}], "electron_capture": {"reaction": "Hf_Si–v_N(+2) + e⁻ → Hf_Si–v_N(+1)", "centre": "attractive", "energy_released_eV": {"HSE06": 5.63, "DD-r²SCAN": 6.19, "HISS": 5.95, "r²SCAN": 5.42}, "barrier_rests_on_an_extended_curve_in": "DD-r²SCAN and HISS", "barrier_on_the_curves_eV": {"HSE06": "not found, as the level stops moving", "DD-r²SCAN": "over 2.5", "HISS": "over 2.5", "r²SCAN": "not found, as the level stops moving"}, "Marcus's_barrier_eV": {"HSE06": "over 2.5", "DD-r²SCAN": "over 2.5", "HISS": "over 2.5", "r²SCAN": "over 2.5"}, "emitted_light_eV": {"HSE06": 3.9, "DD-r²SCAN": 4.47, "HISS": 4.23, "r²SCAN": 3.73}, "its_width_at_0_K_eV": {"HSE06": 0.47, "DD-r²SCAN": 0.49, "HISS": 0.49, "r²SCAN": 0.49}, "doubts_on_the_cross_section": "An attractive centre often captures much faster through its hydrogen-like states.", "direct_multiphonon_cross_section_at_300_K_cm²": {"DD-r²SCAN": "under 1e-24", "HISS": "under 1e-24"}, "in_HSE06": {"coupling_eV_per_u½Å": 0.02, "coupling_taken_at": "Hf_Si–v_N(+2)", "Sommerfeld_factor_at_300_K": 29.0}}, "hole_capture": {"reaction": "Hf_Si–v_N(+1) + h⁺ → Hf_Si–v_N(+2)", "centre": "repulsive", "energy_released_eV": {"HSE06": 0.13, "DD-r²SCAN": 0.76, "HISS": 0.68, "r²SCAN": -0.44}, "Marcus's_barrier_eV": {"HSE06": 0.3, "DD-r²SCAN": 0.1, "HISS": 0.13, "r²SCAN": 0.6}, "absorbed_light_that_frees_the_carrier_eV": {"HSE06": 1.86, "DD-r²SCAN": 2.48, "HISS": 2.4, "r²SCAN": 1.25}, "doubts_on_the_cross_section": "The coupling along the line is very weak, as it is where symmetry forbids it, so other vibrations, or a band just past the edge, may carry the capture.", "direct_multiphonon_cross_section_at_300_K_cm²": {"HSE06": "under 1e-24", "DD-r²SCAN": 1.4e-21, "HISS": 1.6e-22, "r²SCAN": "under 1e-24"}, "in_HSE06": {"coupling_eV_per_u½Å": 0.0022, "coupling_taken_at": "Hf_Si–v_N(+2)", "Sommerfeld_factor_at_300_K": 0.00019}}, "agreement_between_methods": {"the_level_lies": {"in the gap's lower half": "HSE06, DD-r²SCAN and HISS", "outside the gap": "r²SCAN"}, "the_lower_barrier_on_the_curves_is": {"the hole's": "DD-r²SCAN and HISS"}, "the_electron's_capture_is": {"inverted": "HSE06, DD-r²SCAN, HISS and r²SCAN"}, "the_hole's_capture_is": {"not inverted": "HSE06, DD-r²SCAN, HISS and r²SCAN"}, "range_of_λ_among_the_hybrids_as_percent_of_its_mean": 9}, "atoms_in_HSE06": {"orbital_that_takes_the_carrier": "By Löwdin's projections at x = 0.43 and one k-point, which can make like atoms differ, it has 25% on Si1 (mostly p), 24% on Hf1 (mostly d), 9% on Si2 (mostly p) and 7% on N7 (mostly p), and 1% on the half of the atoms that is furthest from the defect.", "bonds_and_near_distances_that_change_most_Å_from_+2_to_+1": ["Si1–Si2 3.887 → 2.962", "Hf1–Si2 3.334 → 2.795", "N6–Hf1 2.824 → 2.667", "N4–Hf1 3.007 → 3.133", "N5–Hf1 3.011 → 3.132", "N6–Si2 1.684 → 1.780", "N11–Si2 1.658 → 1.704", "N10–Si2 1.658 → 1.704"], "shortest_distances_between_a_vacancy's_neighbours_Å": ["Si–Hf 2.96 → 2.94 (3.00 in the perfect crystal)", "Hf–Si 3.33 → 2.79 (3.00 in the perfect crystal)", "Si–Si 3.89 → 2.96 (3.00 in the perfect crystal)"], "columns": "atom | place at x = 0, in Å from the defect's middle | move to x = 1, in Å | moments at x = 0 and 1, in μB | Bader charges likewise", "nearest_atoms": ["Hf1 | -0.13 -0.65 0.00 | -0.06 -0.12 0.00 | 0.27 0.00 | 2.32 2.32", "Si1 | 1.94 1.46 0.00 | -0.20 -0.01 0.00 | 0.32 0.00 | 2.50 2.46", "N1 | -0.98 -1.55 -1.56 | 0.00 -0.05 -0.06 | 0.01 0.00 | -2.16 -2.17", "N2 | -0.98 -1.55 1.56 | 0.00 -0.04 0.05 | 0.01 0.00 | -2.16 -2.17", "N3 | 1.57 -1.72 0.00 | 0.00 -0.02 0.00 | 0.00 0.00 | -2.16 -2.18", "Si2 | -1.88 2.18 0.00 | 0.69 -0.35 0.00 | 0.03 0.00 | 3.05 2.39", "N4 | 0.13 0.64 2.70 | -0.01 0.00 0.08 | 0.01 0.00 | -2.37 -2.38", "N5 | 0.13 0.64 -2.71 | -0.01 0.00 -0.08 | 0.02 0.00 | -2.37 -2.38", "N6 | -2.62 0.67 0.00 | 0.15 -0.07 0.00 | 0.01 0.00 | -2.37 -2.35", "N7 | 1.54 3.10 0.00 | -0.01 0.03 0.00 | 0.07 0.00 | -2.38 -2.39", "N8 | 2.63 0.93 -1.46 | -0.09 -0.02 0.03 | 0.06 0.00 | -2.38 -2.38", "N9 | 2.63 0.93 1.46 | -0.09 -0.01 -0.02 | 0.06 0.00 | -2.38 -2.38", "N10 | -1.37 2.72 1.48 | 0.09 -0.02 -0.02 | 0.01 0.00 | -2.39 -2.38", "N11 | -1.37 2.72 -1.49 | 0.09 -0.02 0.02 | 0.01 0.00 | -2.39 -2.38"]}, "curves_in_HSE06": {"columns": "x | Q in u½Å | the cell's energy in eV above its own minimum, of Hf_Si–v_N(+2) | of Hf_Si–v_N(+1). Brackets mark a point that the curve leaves out, as one charge's electrons are changing their state there or before it, and a dash one that wasn't obtained.", "points": ["-1.04 | -5.09 | 2.607 | (4.820)", "-0.80 | -3.91 | 1.422 | (3.710)", "-0.56 | -2.76 | 0.637 | 2.871", "-0.34 | -1.66 | 0.204 | 2.229", "0.00 | 0.00 | 0.000 | 1.524", "0.14 | 0.70 | 0.026 | 1.262", "0.29 | 1.40 | 0.095 | 0.997", "0.43 | 2.10 | 0.196 | 0.725", "0.57 | 2.80 | 0.326 | 0.461", "0.71 | 3.50 | 0.494 | 0.230", "0.86 | 4.20 | 0.700 | 0.064", "1.00 | 4.90 | (0.753) | 0.000", "1.22 | 5.97 | (0.931) | 0.182", "1.39 | 6.80 | (1.368) | 0.627", "1.56 | 7.66 | (2.158) | 1.424", "1.74 | 8.52 | (3.358) | 2.630"]}, "host_crystal": {"primitive_cell_Å": ["0.0000 0.0000 -2.9061", "3.8027 -6.5865 0.0000", "-7.6055 0.0000 0.0000"], "supercell_matrix": [[0, 2, 1], [0, 1, -1], [-4, -1, 0]], "nearest_image_Å": 13.2, "means_over_directions_in_r²SCAN": {"optical_permittivity": 4.02, "static_permittivity": 7.75, "mean_longitudinal_optical_phonon_meV": 130}, "masses_of_one_band_and_valley_in_HSE06": {"electron": {"density_of_states": 0.71, "harmonic_mean": 0.47}, "hole": {"density_of_states": 1.0, "harmonic_mean": 0.96}}}, "notes_on_the_results": {"notes_with_values_in_HSE06_unless_they_name_another_method": ["Hf_Si–v_N(+2) is never the lowest charge (a negative U), by at least 0.16 eV: +3 and +1 are equal at 0.29 eV from the valence band's edge.", "In HSE06 and r²SCAN the level stops moving along the line before it reaches the conduction band. An excited state, which an extended curve may follow, or other motions could still take it there, so this doesn't show that electrons are captured slowly.", "In HSE06, DD-r²SCAN, HISS and r²SCAN an atom moves by over 0.6 Å, so one straight vibration describes the change only roughly.", "In r²SCAN the level lies outside the gap, so one of the two charges would give up its carrier to a band."]}, "run_times": ["HSE06 relaxation and search for lower electronic states in our DFT code, 3 runs (167 atoms): 20 to 23 s each on one H100.", "HSE06 in our DFT code: both charges' relaxations, the points of both curves, and the searches for lower electronic states (167 atoms): 165 s on one H100.", "HSE06 relaxation of the perfect supercell, and band edges in the primitive cell, in our DFT code (168 atoms): 27 s on one H200.", "HSE06 electron–phonon couplings with the band edges in our DFT code (167 atoms): 65 s on one H100.", "DD-r²SCAN in our DFT code: both charges' relaxations, the points of both curves, and the searches for lower electronic states (167 atoms): 212 s on one H100.", "DD-r²SCAN relaxation of the perfect supercell, and band edges in the primitive cell, in our DFT code (168 atoms): 17 s on one H200.", "HISS in our DFT code: both charges' relaxations, the points of both curves, and the searches for lower electronic states (167 atoms): 229 s on one H100.", "HISS relaxation of the perfect supercell, and band edges in the primitive cell, in our DFT code (168 atoms): 37 s on one H200.", "r²SCAN in our DFT code: both charges' relaxations, the points of both curves, and the searches for lower electronic states (167 atoms): 676 s on 32 vCPUs (Intel Xeon 6975P-C).", "r²SCAN relaxation of the perfect supercell, and band edges in the primitive cell, in our DFT code (168 atoms): 12 s on 32 vCPUs (AMD EPYC)."]}